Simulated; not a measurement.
{"formula": "Y2PdPtIn4", "space_group": "Amm2", "property": "optical response and colour of a metal", "method": {"name": "r²SCAN", "program": "dft", "known_error": "In our tests on 21 metals, its reflectance near 633 nm missed the measured one by 4 percentage points in the median, but by 19 to 28 in copper, TiN and AuAl₂, and in an earlier test by 38 in VN."}, "notes": ["The spectrum is that of independent particles, without local fields or spin–orbit coupling. The free electrons' damping isn't calculated, but taken as 0.1 eV. The transitions between bands are smeared by 0.1 eV, and their lifetimes, which would smooth peaks and dips, are left out.", "A reflectance is a flat surface's at normal incidence, and the colour is that of its mirror reflection in daylight. They and ε are means over polarisations. The film is free-standing and has that mean ε, and the sunlight is AM1.5G. The sphere is far smaller than the wavelength, and a value for a range is a mean over photon energy.", "The lowest plasmon is taken as the first energy at which ε₁ rises through zero with an ε₂ under 2, or under 5 if that zero is sharp. The strongest peak of energy loss can lie far higher. Over 8 eV ε₁ often grazes zero, so the plasmon can be many eV wide, and another zero could have counted. Its energy hasn't been tested against measurement."], "structure": {"cell": {"a": 7.452, "b": 4.471, "c": 10.561}, "sites": [["Y", "2a", 0, 0, 0], ["Y", "2b", 0.5, 0, 0.1482], ["Pd", "2a", 0, 0, 0.2834], ["Pt", "2b", 0.5, 0, 0.8632], ["In", "4c", 0.1998, 0, 0.7107], ["In", "4c", 0.2984, 0, 0.4356]], "relaxed_in": "r²SCAN", "starting_structure": "a calculated one from the Open Quantum Materials Database"}, "values": {"unscreened_plasma_energy_of_free_electrons_eV": 3.82, "least_unscreened_plasma_energy_over_polarisations_eV": 3.1, "polarisation_of_plasmon_and_onset": "along b", "lowest_plasmon_eV": 12.47, "interband_onset_eV": null, "reflectance_percent": {"450 nm": 52, "550 nm": 52, "633 nm": 56, "650 nm": 57}, "permittivity_at_633_nm": {"ε1": -2.4, "ε2": 21}, "interband_ε2": {"0.5 eV": 45, "0.75 eV": 29, "1 eV": 29, "1.25 eV": 24, "1.5 eV": 24, "2 eV": 20, "3 eV": 12, "5 eV": 7.2}, "plasmonic_quality_−ε1/ε2_at_633_nm": 0.12, "colour_CIELAB": {"L*": 78, "a*": 2, "b*": 2, "C*": 2}, "sunlight_absorbed_by_an_opaque_piece_percent": 44, "daylight_through_a_10_nm_film_percent": 25, "width_of_hyperbolic_range_eV": 0.0, "absorption_of_a_small_sphere_in_water_um2_per_um3": {"400 to 700 nm": 17, "700 to 1350 nm": 5.5}, "mean_interband_ε2_from_800_to_2500_nm": 29}, "ground_state": {"method": "r²SCAN", "program": "dft", "energy_above_hull_meV_per_atom": 9, "magnetic_order": "none"}, "notes_on_the_results": {"notes": ["The free electrons' plasma energy is 3.82 eV (3.1 along a, 4.5 along b and 3.7 along c). The plasmon is given for light polarised along b, where the crystal conducts best. That polarisation's ε₁ first rises through zero at 1.24 eV, but with an ε₂ of 13 that is too damped to count as a plasmon. The lowest zero that is sharp, or has little loss, is the plasmon at 12.47 eV.", "For light polarised along b, the ε₂ of the transitions between bands is already over 1 at 0.3 eV, the lowest energy that is looked at, so no onset is given. A clear window, in which it stays under 1 just above the plasmon, is looked for only where the plasmon lies under 5 eV.", "At 633 nm, depending on the polarisation, it reflects 55% along a, 54% along b and 60% along c, a contrast of 6 points.", "The absorption of a small sphere of it in water has no strong, clear peak between 0.5 and 5 eV, but rises to 73 μm² per μm³ by 5 eV. The sphere's plasmon needs ε₁ near −3.5 and a small ε₂.", "From 2.13 eV to 4.62 eV, ε₁ is negative for one polarisation and positive for another, and that is the widest of several such stretches. But to count as hyperbolic it has to be larger in size than ε₂ in both, and no such range is 0.05 eV wide. Within that stretch it comes nearest at 3.69 eV, where ε is −4.2 + 13i along a, 3.5 + 11i along b and −2.0 + 7.2i along c."]}, "run_times": {"this_property": ["r²SCAN single point with independent-particle optics (8 atoms, 320 k-points, 80-point k-mesh for the optics, 127 bands, k·p interpolation between the k-points): 97 s on 4 vCPUs (AMD EPYC)."]}}